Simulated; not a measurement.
{"material": "Pt on diamond(110)", "family": "contacts to diamond", "design": {"semiconductor": "diamond", "face": "(110)", "contact": "Pt", "termination": null}, "name": "Pt on diamond(110)", "semiconductor": "diamond", "semiconductor_face": "(110)", "contact": "Pt", "contact_structure": "fcc", "contact_space_group": "Fm-3m", "spin": "none, so any magnetic order is left out", "terminating_element": null, "segregated_element": null, "method": "Periodic cells of alternating semiconductor and contact, each with two interfaces and its own orientation of the contact, which takes the strain. The learned potential PET-MAD chose each cell's endings and arrangement. Our DFT code then relaxed all but the semiconductor's middle in r²SCAN (PAW, 480 eV). A barrier joins r²SCAN's Fermi level to the bulk's HSE06 band edges through the electrostatic potential in that middle, with spin–orbit coupling in the valence edge. It and the interface energy are means of the cell's two interfaces. The interface energy is against the bulk semiconductor and the strained contact, whose strain energy is the learned potential's, at the chemical potentials given, which are in the middle of any range that is left free, and against the pure element for any added atoms. That with no reservoir has each cell at the potentials that favour it least, of those that the two crystals allow. A relaxation has settled once its forces are under 0.12 eV/Å and the next step promises under 0.03 eV, or once they are under 0.35 eV/Å and two steps have gained under 0.03 eV.", "check_against_measurements": {"summary": "This method failed its comparison with measurements on such contacts. Against published hole barriers of 38 contacts on bare or terminated diamond, it was 0.62 eV off (root mean square), and 0.31 eV too high on average. The difference between two contacts or terminations was 0.66 eV off, which ties with the 0.67 eV of predicting none. Compounds and interface energies are unchecked. That comparison came before terminated faces were made to keep their order, and a rerun of most of those cases was no better. The calculated gap is 5.30 eV, against a measured 5.47 (as quoted by Baumann and Nemanich, Journal of Applied Physics 83, 2072, 1998). So these values are this method's, and aren't known to be a real contact's.", "properties": {}}, "notes": ["every interface is clean and at 0 K; the search lets the outer 3 to 4 Å of each crystal mix, which for a reactive metal can take up most or all of the contact, as that may be only 11 Å thick", "the search is short and can miss the lowest arrangement, and the barriers have no image lowering or band bending", "the k-mesh is shifted to leave out the zone's centre, so states at a band's very edge aren't sampled; a negative barrier means that the Fermi level lies in the band, and its size is rough", "VASP supplied the band edges' small steps from the k-mesh to the true extrema, and the spin–orbit shift"], "electron_barrier_eV": 4.07, "hole_barrier_eV": 1.22, "hse06_band_gap_eV": 5.3, "interface_energy_J_per_m2": 3.79, "interface_energy_with_no_reservoir_J_per_m2": 3.79, "values_are": "means over the cells", "cells_without_a_result": 0, "barrier_standard_error_eV": 0.09, "barrier_standard_error_is": "from these cells' scatter", "chemical_potentials_against_the_elements_eV": {"C": 0.0, "Pt": 0.0}, "cells": [{"contact_face": "(100)", "contact_strains_percent": [1.0, -4.7], "area_angstrom2": 44.8, "formula": "C140Pt42", "electron_barrier_eV": 3.81, "hole_barrier_eV": 1.48, "interface_energy_J_per_m2": 3.72, "k_mesh": [4, 4, 1], "largest_force_eV_per_angstrom": 0.219, "relaxation_settled": true, "thickest_mixed_layer_angstrom": 0.0, "contact_atoms": 42, "contact_atoms_over_3.6_angstrom_from_the_semiconductors": 30, "structure_from_the_learned_potential": {"lattice_angstrom": [[-5.035, 3.561, 0.0], [-2.518, -7.121, 0.0], [0.65, 0.569, 32.459]], "species": ["Pt", "Pt", "Pt", "Pt", "Pt", "Pt", "Pt", "Pt", "Pt", "Pt", "Pt", "Pt", "C", "C", "C", "C", "C", "C", "C", "C", "C", "C", "C", "C", "C", "C", "C", "C", "C", "C", "C", "C", "C", "C", "C", "C", "C", "C", "C", "C", "C", "C", "C", "C", "C", "C", "C", "C", "C", "C", "C", "C", "C", "C", "C", "C", "C", "C", "C", "C", "C", "C", "C", "C", "C", "C", "C", "C", "C", "C", "C", "C", "C", "C", "C", "C", "C", "C", "C", "C", "C", "C", "C", "C", "C", "C", "C", "C", "C", "C", "C", "C", "C", "C", "C", "C", "C", "C", "C", "C", "C", "C", "C", "C", "C", "C", "C", "C", "C", "C", "C", "C", "C", "C", "C", "C", "C", "C", "C", "C", "C", "C", "C", "C", "C", "C", "C", "C", "C", "C", "C", "C", "C", "C", "C", "C", "C", "C", "C", "C", "C", "C", "C", "C", "C", "C", "C", "C", "C", "C", "C", "C", "Pt", "Pt", "Pt", "Pt", "Pt", "Pt", "Pt", "Pt", "Pt", "Pt", "Pt", "Pt", "Pt", "Pt", "Pt", "Pt", "Pt", "Pt", "Pt", "Pt", "Pt", "Pt", "Pt", "Pt", "Pt", "Pt", "Pt", "Pt", "Pt", "Pt"], "cartesian_positions_angstrom": [[-0.91, -0.716, -12.237], [-3.492, -1.95, -12.214], [-2.233, -4.309, -12.149], [-4.786, -5.409, -12.15], [-4.736, 0.41, -12.144], [-5.975, -3.062, -11.897], [-2.912, -0.24, -10.225], [-1.431, -2.389, -10.196], [-3.081, -6.022, -10.16], [-3.929, -3.526, -9.909], [-4.117, 2.245, -9.801], [-5.486, -1.295, -9.79], [-2.539, 0.094, -8.204], [-7.467, -3.531, -8.182], [-1.217, 0.815, -8.187], [-3.834, 0.896, -8.174], [-1.302, -2.74, -8.159], [-5.085, -0.004, -8.142], [-6.227, -2.647, -8.138], [-5.01, -3.498, -8.067], [-2.572, -3.488, -8.04], [-3.788, -2.741, -7.977], [-2.524, -0.868, -6.975], [-1.267, -1.751, -6.97], [-3.771, -5.36, -6.953], [-5.022, 2.658, -6.94], [-3.787, -1.706, -6.918], [-5.045, -4.498, -6.941], [-2.526, -4.494, -6.931], [-3.793, 1.777, -6.916], [-6.289, -1.765, -6.903], [-5.052, -0.873, -6.897], [-2.525, 0.004, -5.677], [-1.271, -2.657, -5.674], [-1.265, 0.883, -5.668], [-5.042, 3.558, -5.67], [-2.526, -3.556, -5.662], [-5.046, -3.569, -5.668], [-3.786, -2.668, -5.658], [-3.784, 0.895, -5.656], [-6.302, -2.673, -5.659], [-5.046, 0.016, -5.653], [-2.527, -0.888, -4.414], [-3.782, -5.338, -4.406], [-5.04, 2.67, -4.408], [-2.52, -4.452, -4.409], [-1.268, -1.773, -4.414], [-3.779, 1.784, -4.401], [-5.038, -4.447, -4.41], [-6.298, -1.786, -4.4], [-3.784, -1.78, -4.404], [-5.046, -0.889, -4.404], [-2.518, 0.0, -3.147], [-3.777, -2.67, -3.147], [-5.036, -3.561, -3.147], [-3.777, 0.89, -3.147], [0.0, 0.0, -3.147], [-1.259, -2.67, -3.147], [-2.518, -3.561, -3.147], [-1.259, 0.89, -3.147], [-5.036, 0.0, -3.147], [-6.294, -2.67, -3.147], [-3.777, -5.341, -1.888], [-2.518, -0.89, -1.888], [-3.777, -1.78, -1.888], [-5.036, -4.451, -1.888], [-6.294, -1.78, -1.888], [-5.036, 2.67, -1.888], [-1.259, -1.78, -1.888], [-2.518, -4.451, -1.888], [-3.777, 1.78, -1.888], [-5.036, -0.89, -1.888], [-2.518, -3.561, -0.629], [-1.259, 0.89, -0.629], [-2.518, 0.0, -0.629], [-3.777, -2.67, -0.629], [-5.036, 0.0, -0.629], [-6.294, -2.67, -0.629], [0.0, 0.0, -0.629], [-1.259, -2.67, -0.629], [-5.036, -3.561, -0.629], [-3.777, 0.89, -0.629], [-1.259, -1.78, 0.629], [-2.518, -4.451, 0.629], [-3.777, -5.341, 0.629], [-2.518, -0.89, 0.629], [-3.777, 1.78, 0.629], [-5.036, -0.89, 0.629], [-6.294, -1.78, 0.629], [-5.036, 2.67, 0.629], [-3.777, -1.78, 0.629], [-5.036, -4.451, 0.629], [0.0, 0.0, 1.888], [-1.259, -2.67, 1.888], [-2.518, -3.561, 1.888], [-1.259, 0.89, 1.888], [-5.036, -3.561, 1.888], [-3.777, 0.89, 1.888], [-5.036, 0.0, 1.888], [-6.294, -2.67, 1.888], [-2.518, 0.0, 1.888], [-3.777, -2.67, 1.888], [-6.294, -1.78, 3.147], [-5.036, 2.67, 3.147], [-1.259, -1.78, 3.147], [-2.518, -4.451, 3.147], [-3.777, -1.78, 3.147], [-5.036, -4.451, 3.147], [-3.777, 1.78, 3.147], [-5.036, -0.89, 3.147], [-3.777, -5.341, 3.147], [-2.518, -0.89, 3.147], [-2.517, -0.004, 4.401], [-5.046, -3.553, 4.404], [-2.528, -7.117, 4.402], [-3.783, -2.67, 4.405], [-3.777, 0.887, 4.403], [-1.268, 0.897, 4.405], [-2.523, -3.556, 4.406], [-1.262, -2.672, 4.411], [-5.04, 0.004, 4.41], [-6.305, -2.668, 4.412], [-2.518, -0.898, 5.656], [-5.039, 2.673, 5.658], [-5.047, -4.433, 5.66], [-3.783, 1.779, 5.652], [-3.788, -5.323, 5.654], [-3.778, -1.778, 5.658], [-2.527, -4.441, 5.666], [-1.258, -1.79, 5.673], [-6.307, -1.767, 5.67], [-5.043, -0.896, 5.669], [-1.277, 0.887, 6.895], [-2.511, -0.004, 6.897], [-2.525, -7.062, 6.924], [-3.766, -2.662, 6.918], [-3.776, 0.828, 6.921], [-2.538, -3.544, 6.936], [-5.038, -3.496, 6.927], [-6.314, -2.642, 6.952], [-1.255, -2.701, 6.965], [-5.033, -0.016, 6.959], [-3.774, 1.872, 7.975], [-4.993, 2.611, 8.028], [-5.07, -4.492, 8.054], [-3.856, -5.349, 8.129], [-1.218, -1.707, 8.148], [-2.468, -0.879, 8.139], [-2.608, -4.471, 8.181], [-6.333, -1.69, 8.184], [-3.723, -1.774, 8.176], [-5.014, -0.963, 8.199], [-2.03, 0.413, 9.784], [-3.411, -3.141, 9.795], [-6.09, -4.492, 9.923], [-6.966, -2.002, 10.158], [-1.063, -2.058, 10.184], [-4.619, -0.65, 10.222], [-4.065, -4.964, 11.911], [-2.801, -1.313, 12.136], [-5.263, -2.62, 12.145], [-0.266, -0.16, 12.151], [-4.038, 1.049, 12.211], [-1.581, -3.744, 12.226], [-2.189, -5.52, 14.187], [-5.946, -4.317, 14.186], [-2.161, 0.45, 14.184], [-0.938, -1.942, 14.198], [-4.68, -0.77, 14.2], [-3.454, -3.162, 14.166], [-0.294, -0.159, 16.234], [-4.077, 1.022, 16.218], [-2.81, -1.361, 16.237], [-1.556, -3.739, 16.219], [-5.32, -2.541, 16.222], [-4.084, -4.916, 16.233], [-0.913, -1.958, 18.258], [-4.725, -0.79, 18.275], [-3.457, -3.14, 18.271], [-2.178, -5.496, 18.264], [-5.947, -4.293, 18.288], [-2.205, 0.433, 18.251]]}, "structure_relaxed_in_r2scan": {"lattice_angstrom": [[-5.035, 3.561, 0.0], [-2.518, -7.121, 0.0], [0.621, 0.593, 32.354]], "species": ["Pt", "Pt", "Pt", "Pt", "Pt", "Pt", "Pt", "Pt", "Pt", "Pt", "Pt", "Pt", "C", "C", "C", "C", "C", "C", "C", "C", "C", "C", "C", "C", "C", "C", "C", "C", "C", "C", "C", "C", "C", "C", "C", "C", "C", "C", "C", "C", "C", "C", "C", "C", "C", "C", "C", "C", "C", "C", "C", "C", "C", "C", "C", "C", "C", "C", "C", "C", "C", "C", "C", "C", "C", "C", "C", "C", "C", "C", "C", "C", "C", "C", "C", "C", "C", "C", "C", "C", "C", "C", "C", "C", "C", "C", "C", "C", "C", "C", "C", "C", "C", "C", "C", "C", "C", "C", "C", "C", "C", "C", "C", "C", "C", "C", "C", "C", "C", "C", "C", "C", "C", "C", "C", "C", "C", "C", "C", "C", "C", "C", "C", "C", "C", "C", "C", "C", "C", "C", "C", "C", "C", "C", "C", "C", "C", "C", "C", "C", "C", "C", "C", "C", "C", "C", "C", "C", "C", "C", "C", "C", "Pt", "Pt", "Pt", "Pt", "Pt", "Pt", "Pt", "Pt", "Pt", "Pt", "Pt", "Pt", "Pt", "Pt", "Pt", "Pt", "Pt", "Pt", "Pt", "Pt", "Pt", "Pt", "Pt", "Pt", "Pt", "Pt", "Pt", "Pt", "Pt", "Pt"], "cartesian_positions_angstrom": [[-0.893, -0.72, -12.209], [-3.476, -1.969, -12.192], [-2.225, -4.334, -12.136], [-4.77, -5.431, -12.144], [-4.735, 0.403, -12.114], [-5.943, -3.08, -11.896], [-2.877, -0.243, -10.208], [-1.465, -2.435, -10.181], [-3.026, -6.044, -10.117], [-3.964, -3.592, -9.887], [-4.114, 2.214, -9.82], [-5.442, -1.317, -9.768], [-2.537, 0.084, -8.194], [-7.472, -3.522, -8.164], [-1.219, 0.825, -8.17], [-3.829, 0.896, -8.169], [-1.301, -2.734, -8.145], [-5.082, -0.007, -8.136], [-6.228, -2.648, -8.112], [-5.013, -3.507, -8.052], [-2.568, -3.493, -8.043], [-3.789, -2.736, -7.983], [-2.52, -0.866, -6.969], [-1.261, -1.744, -6.972], [-3.764, -5.348, -6.951], [-5.016, 2.665, -6.942], [-3.781, -1.705, -6.927], [-5.04, -4.495, -6.934], [-2.519, -4.488, -6.93], [-3.789, 1.778, -6.918], [-6.279, -1.762, -6.898], [-5.042, -0.87, -6.895], [-2.514, 0.01, -5.675], [-1.262, -2.652, -5.677], [-1.251, 0.882, -5.677], [-5.028, 3.56, -5.667], [-2.516, -3.553, -5.662], [-5.026, -3.568, -5.66], [-3.771, -2.663, -5.664], [-3.778, 0.892, -5.661], [-6.285, -2.674, -5.656], [-5.039, 0.017, -5.653], [-2.52, -0.888, -4.414], [-3.775, -5.342, -4.411], [-5.034, 2.669, -4.408], [-2.516, -4.453, -4.407], [-1.262, -1.775, -4.409], [-3.774, 1.779, -4.404], [-5.033, -4.453, -4.404], [-6.291, -1.782, -4.399], [-3.779, -1.777, -4.404], [-5.038, -0.884, -4.404], [-2.518, 0.0, -3.147], [-3.777, -2.67, -3.147], [-5.036, -3.561, -3.147], [-3.777, 0.89, -3.147], [0.0, 0.0, -3.147], [-1.259, -2.67, -3.147], [-2.518, -3.561, -3.147], [-1.259, 0.89, -3.147], [-5.036, 0.0, -3.147], [-6.294, -2.67, -3.147], [-3.777, -5.341, -1.888], [-2.518, -0.89, -1.888], [-3.777, -1.78, -1.888], [-5.036, -4.451, -1.888], [-6.294, -1.78, -1.888], [-5.036, 2.67, -1.888], [-1.259, -1.78, -1.888], [-2.518, -4.451, -1.888], [-3.777, 1.78, -1.888], [-5.036, -0.89, -1.888], [-2.518, -3.561, -0.629], [-1.259, 0.89, -0.629], [-2.518, 0.0, -0.629], [-3.777, -2.67, -0.629], [-5.036, 0.0, -0.629], [-6.294, -2.67, -0.629], [0.0, 0.0, -0.629], [-1.259, -2.67, -0.629], [-5.036, -3.561, -0.629], [-3.777, 0.89, -0.629], [-1.259, -1.78, 0.629], [-2.518, -4.451, 0.629], [-3.777, -5.341, 0.629], [-2.518, -0.89, 0.629], [-3.777, 1.78, 0.629], [-5.036, -0.89, 0.629], [-6.294, -1.78, 0.629], [-5.036, 2.67, 0.629], [-3.777, -1.78, 0.629], [-5.036, -4.451, 0.629], [0.0, 0.0, 1.888], [-1.259, -2.67, 1.888], [-2.518, -3.561, 1.888], [-1.259, 0.89, 1.888], [-5.036, -3.561, 1.888], [-3.777, 0.89, 1.888], [-5.036, 0.0, 1.888], [-6.294, -2.67, 1.888], [-2.518, 0.0, 1.888], [-3.777, -2.67, 1.888], [-6.294, -1.78, 3.147], [-5.036, 2.67, 3.147], [-1.259, -1.78, 3.147], [-2.518, -4.451, 3.147], [-3.777, -1.78, 3.147], [-5.036, -4.451, 3.147], [-3.777, 1.78, 3.147], [-5.036, -0.89, 3.147], [-3.777, -5.341, 3.147], [-2.518, -0.89, 3.147], [-2.514, -0.005, 4.401], [-5.035, -3.563, 4.407], [-2.515, -7.123, 4.408], [-3.776, -2.673, 4.402], [-3.775, 0.885, 4.403], [-1.257, 0.887, 4.397], [-2.516, -3.562, 4.41], [-1.255, -2.678, 4.408], [-5.034, -0.004, 4.414], [-6.292, -2.673, 4.408], [-2.509, -0.901, 5.653], [-5.03, 2.66, 5.664], [-5.029, -4.449, 5.662], [-3.772, 1.775, 5.659], [-3.771, -5.343, 5.654], [-3.769, -1.778, 5.656], [-2.514, -4.453, 5.669], [-1.253, -1.795, 5.672], [-6.29, -1.773, 5.672], [-5.032, -0.897, 5.679], [-1.268, 0.875, 6.901], [-2.508, -0.012, 6.893], [-2.508, -7.076, 6.925], [-3.76, -2.661, 6.915], [-3.77, 0.821, 6.925], [-2.534, -3.549, 6.936], [-5.027, -3.508, 6.925], [-6.3, -2.652, 6.952], [-1.253, -2.699, 6.97], [-5.03, -0.017, 6.969], [-3.765, 1.855, 7.979], [-4.987, 2.61, 8.036], [-5.06, -4.493, 8.046], [-3.849, -5.357, 8.11], [-1.218, -1.708, 8.14], [-2.472, -0.875, 8.134], [-2.606, -4.477, 8.162], [-6.34, -1.703, 8.172], [-3.726, -1.778, 8.167], [-5.019, -0.966, 8.194], [-2.097, 0.433, 9.765], [-3.429, -3.11, 9.812], [-6.102, -4.426, 9.885], [-7.03, -1.973, 10.121], [-1.047, -2.017, 10.175], [-4.666, -0.647, 10.206], [-4.116, -4.934, 11.893], [-2.807, -1.297, 12.11], [-5.287, -2.582, 12.146], [-0.281, -0.121, 12.139], [-4.065, 1.075, 12.192], [-1.612, -3.733, 12.207], [-2.212, -5.502, 14.155], [-5.954, -4.305, 14.156], [-2.172, 0.468, 14.159], [-0.96, -1.921, 14.169], [-4.678, -0.754, 14.156], [-3.46, -3.14, 14.141], [-0.303, -0.136, 16.189], [-4.097, 1.033, 16.145], [-2.817, -1.338, 16.209], [-1.576, -3.729, 16.164], [-5.333, -2.528, 16.149], [-4.099, -4.898, 16.204], [-0.922, -1.944, 18.185], [-4.744, -0.772, 18.194], [-3.48, -3.12, 18.197], [-2.185, -5.483, 18.199], [-5.974, -4.285, 18.212], [-2.237, 0.451, 18.198]]}}, {"contact_face": "(111)", "contact_strains_percent": [4.3, 2.2], "area_angstrom2": 35.9, "formula": "C120Pt34", "electron_barrier_eV": 4.12, "hole_barrier_eV": 1.18, "interface_energy_J_per_m2": 3.77, "rough_electron_barriers_at_the_semiconductors_upper_and_lower_faces_from_the_field_in_its_middle_eV": [4.02, 4.21], "k_mesh": [6, 4, 1], "largest_force_eV_per_angstrom": 0.303, "relaxation_settled": true, "thickest_mixed_layer_angstrom": 0.0, "contact_atoms": 34, "contact_atoms_over_3.6_angstrom_from_the_semiconductors": 25, "structure_from_the_learned_potential": {"lattice_angstrom": [[-5.035, 0.0, 0.0], [-2.518, -7.121, 0.0], [-2.186, 0.926, 34.445]], "species": ["Pt", "Pt", "Pt", "Pt", "Pt", "Pt", "Pt", "Pt", "Pt", "C", "C", "C", "C", "C", "C", "C", "C", "C", "C", "C", "C", "C", "C", "C", "C", "C", "C", "C", "C", "C", "C", "C", "C", "C", "C", "C", "C", "C", "C", "C", "C", "C", "C", "C", "C", "C", "C", "C", "C", "C", "C", "C", "C", "C", "C", "C", "C", "C", "C", "C", "C", "C", "C", "C", "C", "C", "C", "C", "C", "C", "C", "C", "C", "C", "C", "C", "C", "C", "C", "C", "C", "C", "C", "C", "C", "C", "C", "C", "C", "C", "C", "C", "C", "C", "C", "C", "C", "C", "C", "C", "C", "C", "C", "C", "C", "C", "C", "C", "C", "C", "C", "C", "C", "C", "C", "C", "C", "C", "C", "C", "C", "C", "C", "C", "C", "C", "C", "C", "C", "Pt", "Pt", "Pt", "Pt", "Pt", "Pt", "Pt", "Pt", "Pt", "Pt", "Pt", "Pt", "Pt", "Pt", "Pt", "Pt", "Pt", "Pt", "Pt", "Pt", "Pt", "Pt", "Pt", "Pt", "Pt"], "cartesian_positions_angstrom": [[-2.019, -3.194, -13.368], [-2.104, -0.46, -13.282], [-7.018, -5.987, -13.302], [-4.594, -4.518, -13.213], [-4.556, -1.672, -13.065], [-3.732, -6.125, -11.31], [-5.715, -3.144, -11.024], [-3.216, -3.106, -10.99], [-6.245, -6.902, -10.882], [-1.182, -1.734, -9.511], [-3.839, -5.29, -9.442], [-6.346, -5.342, -9.44], [-2.591, -4.469, -9.432], [-2.506, -0.928, -9.427], [-4.934, -0.935, -9.425], [-5.123, -4.466, -9.422], [-3.701, -1.814, -9.39], [-3.785, -6.247, -8.207], [-1.252, -2.665, -8.195], [-7.539, -7.121, -8.197], [-5.03, -7.123, -8.19], [-2.519, -3.559, -8.187], [-5.052, -3.558, -8.181], [-6.302, -6.237, -8.168], [-3.772, -2.7, -8.156], [-3.776, -5.348, -6.932], [-5.04, -0.888, -6.919], [-1.258, -1.778, -6.933], [-2.516, -0.895, -6.915], [-2.511, -4.459, -6.925], [-5.039, -4.459, -6.92], [-6.294, -5.347, -6.915], [-3.782, -1.78, -6.915], [-2.515, -7.126, -5.656], [-3.772, -6.235, -5.664], [-6.294, -6.234, -5.658], [-5.034, -7.121, -5.66], [-5.037, -3.563, -5.665], [-1.261, -2.674, -5.669], [-3.777, -2.674, -5.662], [-2.518, -3.566, -5.666], [-5.035, -0.898, -4.399], [-2.515, -0.892, -4.402], [-6.294, -5.341, -4.403], [-5.035, -4.451, -4.404], [-3.775, -5.339, -4.406], [-3.773, -1.784, -4.405], [-2.516, -4.451, -4.403], [-1.259, -1.784, -4.408], [-5.036, -3.561, -3.147], [-6.294, -6.231, -3.147], [-2.518, -3.561, -3.147], [-3.777, -6.231, -3.147], [-2.518, 0.0, -3.147], [-3.777, -2.67, -3.147], [0.0, 0.0, -3.147], [-1.259, -2.67, -3.147], [-3.777, -1.78, -1.888], [-5.036, -4.451, -1.888], [-1.259, -1.78, -1.888], [-2.518, -4.451, -1.888], [-3.777, -5.341, -1.888], [-2.518, -0.89, -1.888], [-6.294, -5.341, -1.888], [-5.036, -0.89, -1.888], [-2.518, 0.0, -0.629], [-3.777, -2.67, -0.629], [0.0, 0.0, -0.629], [-1.259, -2.67, -0.629], [-2.518, -3.561, -0.629], [-3.777, -6.231, -0.629], [-5.036, -3.561, -0.629], [-6.294, -6.231, -0.629], [-3.777, -5.341, 0.629], [-2.518, -0.89, 0.629], [-6.294, -5.341, 0.629], [-5.036, -0.89, 0.629], [-1.259, -1.78, 0.629], [-2.518, -4.451, 0.629], [-3.777, -1.78, 0.629], [-5.036, -4.451, 0.629], [-2.518, -3.561, 1.888], [-3.777, -6.231, 1.888], [-5.036, -3.561, 1.888], [-6.294, -6.231, 1.888], [0.0, 0.0, 1.888], [-1.259, -2.67, 1.888], [-2.518, 0.0, 1.888], [-3.777, -2.67, 1.888], [-1.259, -1.78, 3.147], [-2.518, -4.451, 3.147], [-3.777, -1.78, 3.147], [-5.036, -4.451, 3.147], [-6.294, -5.341, 3.147], [-5.036, -0.89, 3.147], [-3.777, -5.341, 3.147], [-2.518, -0.89, 3.147], [-2.518, -3.564, 4.403], [-3.776, -2.672, 4.399], [-5.035, -3.565, 4.41], [-1.259, -2.673, 4.404], [-2.518, -7.127, 4.405], [-3.774, -6.234, 4.399], [-6.293, -6.241, 4.414], [-5.03, -7.125, 4.412], [-3.78, -1.77, 5.647], [-2.514, -4.457, 5.657], [-5.032, -0.888, 5.664], [-5.034, -4.463, 5.67], [-3.774, -5.35, 5.659], [-1.259, -1.778, 5.669], [-2.524, -0.889, 5.676], [-6.291, -5.344, 5.676], [-3.788, -2.662, 6.884], [-2.532, -3.533, 6.9], [-5.01, -3.547, 6.916], [-3.768, -6.262, 6.92], [-7.552, -7.113, 6.934], [-1.256, -2.689, 6.938], [-5.047, -7.108, 6.97], [-6.294, -6.224, 6.982], [-2.537, -4.447, 8.104], [-3.813, -1.773, 8.14], [-3.706, -5.371, 8.149], [-4.944, -4.486, 8.153], [-5.091, -0.908, 8.157], [-2.554, -0.97, 8.159], [-1.278, -1.761, 8.166], [-6.27, -5.185, 8.203], [-3.731, -3.28, 9.625], [-3.08, -6.714, 9.807], [-1.145, -2.449, 10.164], [-3.016, -0.601, 10.183], [-6.001, -5.137, 10.256], [-5.0, -0.807, 12.227], [-2.723, -5.126, 12.249], [-5.123, -3.652, 12.325], [-2.598, -2.314, 12.393], [-5.058, -6.501, 12.445], [-1.734, -3.712, 14.568], [-4.238, -2.257, 14.556], [-1.689, -0.846, 14.558], [-6.778, -6.551, 14.562], [-4.23, -5.087, 14.56], [-5.91, -5.126, 16.746], [-3.376, -3.696, 16.75], [-0.856, -2.27, 16.741], [-3.373, -0.852, 16.764], [-3.396, -6.541, 16.758], [-5.079, -6.566, 18.973], [-2.539, -5.097, 18.951], [-5.052, -3.709, 18.918], [-2.494, -2.26, 18.964], [-5.092, -0.844, 18.926]]}, "structure_relaxed_in_r2scan": {"lattice_angstrom": [[-5.035, 0.0, 0.0], [-2.518, -7.121, 0.0], [-2.175, 0.891, 34.399]], "species": ["Pt", "Pt", "Pt", "Pt", "Pt", "Pt", "Pt", "Pt", "Pt", "C", "C", "C", "C", "C", "C", "C", "C", "C", "C", "C", "C", "C", "C", "C", "C", "C", "C", "C", "C", "C", "C", "C", "C", "C", "C", "C", "C", "C", "C", "C", "C", "C", "C", "C", "C", "C", "C", "C", "C", "C", "C", "C", "C", "C", "C", "C", "C", "C", "C", "C", "C", "C", "C", "C", "C", "C", "C", "C", "C", "C", "C", "C", "C", "C", "C", "C", "C", "C", "C", "C", "C", "C", "C", "C", "C", "C", "C", "C", "C", "C", "C", "C", "C", "C", "C", "C", "C", "C", "C", "C", "C", "C", "C", "C", "C", "C", "C", "C", "C", "C", "C", "C", "C", "C", "C", "C", "C", "C", "C", "C", "C", "C", "C", "C", "C", "C", "C", "C", "C", "Pt", "Pt", "Pt", "Pt", "Pt", "Pt", "Pt", "Pt", "Pt", "Pt", "Pt", "Pt", "Pt", "Pt", "Pt", "Pt", "Pt", "Pt", "Pt", "Pt", "Pt", "Pt", "Pt", "Pt", "Pt"], "cartesian_positions_angstrom": [[-2.007, -3.157, -13.369], [-2.09, -0.408, -13.295], [-7.033, -5.985, -13.34], [-4.616, -4.54, -13.221], [-4.5, -1.721, -13.133], [-3.658, -6.102, -11.318], [-5.724, -3.163, -11.023], [-3.231, -3.065, -11.018], [-6.163, -6.886, -10.92], [-1.182, -1.729, -9.502], [-3.828, -5.278, -9.441], [-6.334, -5.342, -9.431], [-2.58, -4.45, -9.433], [-2.514, -0.915, -9.428], [-4.938, -0.914, -9.429], [-5.116, -4.456, -9.42], [-3.71, -1.808, -9.381], [-3.783, -6.232, -8.214], [-1.251, -2.646, -8.195], [-7.542, -7.113, -8.2], [-5.028, -7.112, -8.192], [-2.512, -3.551, -8.182], [-5.054, -3.552, -8.177], [-6.303, -6.229, -8.172], [-3.772, -2.695, -8.159], [-3.776, -5.332, -6.936], [-5.037, -0.883, -6.924], [-1.261, -1.764, -6.931], [-2.517, -0.881, -6.922], [-2.509, -4.445, -6.92], [-5.042, -4.446, -6.918], [-6.294, -5.337, -6.916], [-3.777, -1.771, -6.918], [-2.519, -7.114, -5.664], [-3.775, -6.226, -5.674], [-6.295, -6.23, -5.668], [-5.034, -7.114, -5.663], [-5.036, -3.553, -5.66], [-1.258, -2.666, -5.671], [-3.776, -2.665, -5.664], [-2.516, -3.553, -5.66], [-5.037, -0.889, -4.41], [-2.517, -0.889, -4.407], [-6.295, -5.344, -4.406], [-5.037, -4.45, -4.407], [-3.778, -5.34, -4.409], [-3.778, -1.779, -4.402], [-2.518, -4.45, -4.407], [-1.259, -1.78, -4.408], [-5.036, -3.561, -3.147], [-6.294, -6.231, -3.147], [-2.518, -3.561, -3.147], [-3.777, -6.231, -3.147], [-2.518, 0.0, -3.147], [-3.777, -2.67, -3.147], [0.0, 0.0, -3.147], [-1.259, -2.67, -3.147], [-3.777, -1.78, -1.888], [-5.036, -4.451, -1.888], [-1.259, -1.78, -1.888], [-2.518, -4.451, -1.888], [-3.777, -5.341, -1.888], [-2.518, -0.89, -1.888], [-6.294, -5.341, -1.888], [-5.036, -0.89, -1.888], [-2.518, 0.0, -0.629], [-3.777, -2.67, -0.629], [0.0, 0.0, -0.629], [-1.259, -2.67, -0.629], [-2.518, -3.561, -0.629], [-3.777, -6.231, -0.629], [-5.036, -3.561, -0.629], [-6.294, -6.231, -0.629], [-3.777, -5.341, 0.629], [-2.518, -0.89, 0.629], [-6.294, -5.341, 0.629], [-5.036, -0.89, 0.629], [-1.259, -1.78, 0.629], [-2.518, -4.451, 0.629], [-3.777, -1.78, 0.629], [-5.036, -4.451, 0.629], [-2.518, -3.561, 1.888], [-3.777, -6.231, 1.888], [-5.036, -3.561, 1.888], [-6.294, -6.231, 1.888], [0.0, 0.0, 1.888], [-1.259, -2.67, 1.888], [-2.518, 0.0, 1.888], [-3.777, -2.67, 1.888], [-1.259, -1.78, 3.147], [-2.518, -4.451, 3.147], [-3.777, -1.78, 3.147], [-5.036, -4.451, 3.147], [-6.294, -5.341, 3.147], [-5.036, -0.89, 3.147], [-3.777, -5.341, 3.147], [-2.518, -0.89, 3.147], [-2.516, -3.563, 4.404], [-3.775, -2.674, 4.399], [-5.036, -3.562, 4.408], [-1.258, -2.672, 4.408], [-2.519, -7.122, 4.406], [-3.778, -6.234, 4.4], [-6.294, -6.234, 4.415], [-5.035, -7.124, 4.414], [-3.777, -1.78, 5.652], [-2.519, -4.451, 5.662], [-5.028, -0.892, 5.662], [-5.036, -4.456, 5.672], [-3.778, -5.35, 5.657], [-1.255, -1.781, 5.674], [-2.522, -0.892, 5.678], [-6.295, -5.34, 5.684], [-3.788, -2.665, 6.896], [-2.528, -3.532, 6.909], [-5.015, -3.554, 6.934], [-3.764, -6.263, 6.913], [-7.548, -7.12, 6.926], [-1.254, -2.687, 6.946], [-5.046, -7.111, 6.964], [-6.295, -6.227, 6.983], [-2.543, -4.437, 8.104], [-3.804, -1.782, 8.143], [-3.708, -5.378, 8.128], [-4.952, -4.497, 8.148], [-5.086, -0.901, 8.155], [-2.554, -0.958, 8.157], [-1.275, -1.759, 8.163], [-6.274, -5.196, 8.183], [-3.642, -3.294, 9.67], [-3.091, -6.686, 9.792], [-1.1, -2.419, 10.143], [-2.976, -0.561, 10.15], [-6.044, -5.098, 10.232], [-5.004, -0.786, 12.2], [-2.676, -5.072, 12.266], [-5.079, -3.634, 12.306], [-2.605, -2.251, 12.378], [-5.023, -6.445, 12.42], [-1.702, -3.673, 14.525], [-4.229, -2.227, 14.532], [-1.672, -0.815, 14.518], [-6.764, -6.524, 14.499], [-4.207, -5.045, 14.566], [-5.91, -5.118, 16.691], [-3.35, -3.664, 16.732], [-0.843, -2.243, 16.697], [-3.346, -0.829, 16.726], [-3.364, -6.521, 16.713], [-5.051, -6.551, 18.92], [-2.513, -5.108, 18.903], [-5.068, -3.707, 18.869], [-2.483, -2.25, 18.918], [-5.063, -0.839, 18.876]]}}, {"contact_face": "(111)", "contact_strains_percent": [4.3, -4.2], "area_angstrom2": 53.8, "formula": "C168Pt46", "electron_barrier_eV": 4.15, "hole_barrier_eV": 1.15, "interface_energy_J_per_m2": 3.64, "rough_electron_barriers_at_the_semiconductors_upper_and_lower_faces_from_the_field_in_its_middle_eV": [4.21, 4.09], "k_mesh": [6, 4, 1], "largest_force_eV_per_angstrom": 0.347, "relaxation_settled": true, "thickest_mixed_layer_angstrom": 0.0, "contact_atoms": 46, "contact_atoms_over_3.6_angstrom_from_the_semiconductors": 32, "structure_from_the_learned_potential": {"lattice_angstrom": [[5.035, 0.0, 0.0], [0.0, 10.682, 0.0], [2.102, -4.359, 31.509]], "species": ["Pt", "Pt", "Pt", "Pt", "Pt", "Pt", "Pt", "Pt", "Pt", "Pt", "Pt", "Pt", "Pt", "Pt", "Pt", "C", "C", "C", "C", "C", "C", "C", "C", "C", "C", "C", "C", "C", "C", "C", "C", "C", "C", "C", "C", "C", "C", "C", "C", "C", "C", "C", "C", "C", "C", "C", "C", "C", "C", "C", "C", "C", "C", "C", "C", "C", "C", "C", "C", "C", "C", "C", "C", "C", "C", "C", "C", "C", "C", "C", "C", "C", "C", "C", "C", "C", "C", "C", "C", "C", "C", "C", "C", "C", "C", "C", "C", "C", "C", "C", "C", "C", "C", "C", "C", "C", "C", "C", "C", "C", "C", "C", "C", "C", "C", "C", "C", "C", "C", "C", "C", "C", "C", "C", "C", "C", "C", "C", "C", "C", "C", "C", "C", "C", "C", "C", "C", "C", "C", "C", "C", "C", "C", "C", "C", "C", "C", "C", "C", "C", "C", "C", "C", "C", "C", "C", "C", "C", "C", "C", "C", "C", "C", "C", "C", "C", "C", "C", "C", "C", "C", "C", "C", "C", "C", "C", "C", "C", "C", "C", "C", "C", "C", "C", "C", "C", "C", "C", "C", "C", "C", "C", "C", "Pt", "Pt", "Pt", "Pt", "Pt", "Pt", "Pt", "Pt", "Pt", "Pt", "Pt", "Pt", "Pt", "Pt", "Pt", "Pt", "Pt", "Pt", "Pt", "Pt", "Pt", "Pt", "Pt", "Pt", "Pt", "Pt", "Pt", "Pt", "Pt", "Pt", "Pt"], "cartesian_positions_angstrom": [[2.828, 8.362, -13.613], [2.587, 0.359, -13.643], [2.765, 5.702, -13.593], [5.048, 4.349, -13.618], [4.955, 1.686, -13.567], [2.498, 3.066, -13.56], [0.337, 7.016, -13.485], [5.184, 9.69, -13.396], [1.559, 1.729, -11.465], [2.044, 9.771, -11.418], [2.336, 7.02, -11.358], [1.378, 4.522, -11.382], [4.372, 0.388, -11.048], [4.801, 7.72, -10.897], [3.892, 3.818, -10.889], [1.241, 5.375, -9.46], [1.28, 1.922, -9.456], [2.506, 6.18, -9.45], [5.001, 6.219, -9.434], [3.775, 5.336, -9.424], [2.506, 9.667, -9.421], [1.196, 8.963, -9.405], [2.604, 2.635, -9.407], [3.834, 1.744, -9.4], [4.972, 9.813, -9.386], [5.006, 2.675, -9.377], [3.802, 8.887, -9.369], [1.263, 0.897, -8.23], [2.515, 0.004, -8.229], [2.507, 7.125, -8.207], [1.224, 7.983, -8.204], [1.256, 4.448, -8.205], [2.542, 3.585, -8.19], [5.02, 7.094, -8.159], [-0.006, 0.027, -8.169], [3.781, 7.98, -8.16], [5.03, 3.584, -8.163], [3.779, 0.869, -8.162], [3.783, 4.465, -8.155], [1.267, 1.799, -6.946], [1.264, 8.902, -6.928], [1.262, 5.336, -6.918], [2.514, 9.803, -6.927], [3.769, 8.904, -6.92], [2.515, 6.228, -6.928], [3.774, 5.34, -6.904], [0.007, 9.789, -6.921], [2.527, 2.68, -6.918], [3.779, 1.785, -6.917], [0.003, 2.681, -6.906], [-0.001, 6.218, -6.904], [1.262, 8.015, -5.664], [2.515, 0.006, -5.658], [1.26, 0.898, -5.684], [1.264, 4.452, -5.655], [2.521, 7.131, -5.675], [0.005, 3.563, -5.645], [0.009, -0.004, -5.665], [5.04, 7.126, -5.66], [2.521, 3.564, -5.654], [3.782, 8.02, -5.662], [3.779, 4.454, -5.645], [3.782, 0.885, -5.666], [2.522, 9.789, -4.403], [2.52, 6.242, -4.411], [2.52, 2.667, -4.401], [5.038, 6.238, -4.403], [0.002, 2.662, -4.398], [0.003, 9.796, -4.402], [1.26, 8.902, -4.404], [1.263, 5.349, -4.399], [3.778, 5.349, -4.394], [3.776, 1.772, -4.407], [1.265, 1.775, -4.409], [3.782, 8.899, -4.401], [0.0, 7.121, -3.147], [3.777, 4.451, -3.147], [0.0, 0.0, -3.147], [3.777, 8.011, -3.147], [0.0, 3.561, -3.147], [3.777, 0.89, -3.147], [2.518, 7.121, -3.147], [1.259, 4.451, -3.147], [2.518, 0.0, -3.147], [1.259, 8.011, -3.147], [2.518, 3.561, -3.147], [1.259, 0.89, -3.147], [1.259, 8.902, -1.888], [0.0, 6.231, -1.888], [1.259, 1.78, -1.888], [0.0, 9.792, -1.888], [1.259, 5.341, -1.888], [0.0, 2.67, -1.888], [3.777, 8.902, -1.888], [2.518, 6.231, -1.888], [3.777, 1.78, -1.888], [2.518, 9.792, -1.888], [3.777, 5.341, -1.888], [2.518, 2.67, -1.888], [2.518, 0.0, -0.629], [1.259, 8.011, -0.629], [2.518, 3.561, -0.629], [1.259, 0.89, -0.629], [2.518, 7.121, -0.629], [1.259, 4.451, -0.629], [0.0, 0.0, -0.629], [3.777, 8.011, -0.629], [0.0, 3.561, -0.629], [3.777, 0.89, -0.629], [0.0, 7.121, -0.629], [3.777, 4.451, -0.629], [3.777, 1.78, 0.629], [2.518, 9.792, 0.629], [3.777, 5.341, 0.629], [2.518, 2.67, 0.629], [3.777, 8.902, 0.629], [2.518, 6.231, 0.629], [1.259, 1.78, 0.629], [0.0, 9.792, 0.629], [1.259, 5.341, 0.629], [0.0, 2.67, 0.629], [1.259, 8.902, 0.629], [0.0, 6.231, 0.629], [0.0, 3.561, 1.888], [3.777, 0.89, 1.888], [0.0, 7.121, 1.888], [3.777, 4.451, 1.888], [0.0, 0.0, 1.888], [3.777, 8.011, 1.888], [2.518, 3.561, 1.888], [1.259, 0.89, 1.888], [2.518, 7.121, 1.888], [1.259, 4.451, 1.888], [2.518, 0.0, 1.888], [1.259, 8.011, 1.888], [1.259, 5.341, 3.147], [0.0, 2.67, 3.147], [1.259, 8.902, 3.147], [0.0, 6.231, 3.147], [1.259, 1.78, 3.147], [0.0, 9.792, 3.147], [3.777, 5.341, 3.147], [2.518, 2.67, 3.147], [3.777, 8.902, 3.147], [2.518, 6.231, 3.147], [3.777, 1.78, 3.147], [2.518, 9.792, 3.147], [0.011, 7.125, 4.393], [5.032, 0.006, 4.391], [3.786, 8.012, 4.392], [1.256, 0.886, 4.396], [1.269, 8.007, 4.395], [2.515, -0.001, 4.396], [1.275, 4.456, 4.405], [5.042, 3.554, 4.404], [2.538, 7.12, 4.405], [3.763, 0.892, 4.411], [2.521, 3.56, 4.417], [3.794, 4.447, 4.418], [-0.003, 9.789, 5.637], [1.272, 8.912, 5.644], [3.8, 8.916, 5.642], [1.275, 5.38, 5.655], [0.044, 6.254, 5.658], [1.219, 1.767, 5.66], [2.499, 9.788, 5.653], [5.023, 2.637, 5.66], [3.821, 5.368, 5.702], [2.481, 2.646, 5.706], [2.566, 6.237, 5.697], [3.734, 1.78, 5.705], [0.048, 3.547, 6.87], [2.495, 3.671, 6.875], [1.222, 4.479, 6.876], [3.8, 4.347, 6.88], [4.929, 10.67, 6.886], [3.911, 8.009, 6.885], [1.375, 8.034, 6.898], [0.132, 7.154, 6.92], [2.628, 7.21, 6.912], [2.388, 10.687, 6.911], [3.676, 0.805, 6.92], [1.138, 0.871, 6.931], [4.416, 9.35, 8.436], [0.41, 5.745, 8.47], [0.829, 2.295, 8.49], [1.903, 9.347, 8.522], [3.158, 3.967, 8.882], [2.819, 6.624, 8.886], [3.488, 1.319, 8.926], [-0.058, 4.034, 10.879], [4.692, 6.718, 10.929], [2.276, 10.667, 10.948], [2.086, 8.049, 11.007], [4.708, 9.376, 11.069], [2.416, 2.662, 11.083], [4.972, 1.351, 11.119], [2.295, 5.355, 11.144], [1.387, 9.368, 13.315], [3.872, 8.011, 13.333], [1.499, 1.348, 13.361], [3.948, 0.015, 13.36], [1.482, 4.012, 13.37], [4.04, 2.692, 13.371], [1.367, 6.692, 13.341], [3.974, 5.343, 13.346], [0.523, -0.002, 15.644], [2.997, 9.345, 15.596], [0.686, 2.677, 15.653], [3.12, 1.339, 15.631], [0.622, 5.352, 15.628], [3.182, 4.017, 15.664], [0.489, 8.013, 15.628], [3.043, 6.676, 15.621]]}, "structure_relaxed_in_r2scan": {"lattice_angstrom": [[5.035, 0.0, 0.0], [0.0, 10.682, 0.0], [1.853, -4.391, 31.459]], "species": ["Pt", "Pt", "Pt", "Pt", "Pt", "Pt", "Pt", "Pt", "Pt", "Pt", "Pt", "Pt", "Pt", "Pt", "Pt", "C", "C", "C", "C", "C", "C", "C", "C", "C", "C", "C", "C", "C", "C", "C", "C", "C", "C", "C", "C", "C", "C", "C", "C", "C", "C", "C", "C", "C", "C", "C", "C", "C", "C", "C", "C", "C", "C", "C", "C", "C", "C", "C", "C", "C", "C", "C", "C", "C", "C", "C", "C", "C", "C", "C", "C", "C", "C", "C", "C", "C", "C", "C", "C", "C", "C", "C", "C", "C", "C", "C", "C", "C", "C", "C", "C", "C", "C", "C", "C", "C", "C", "C", "C", "C", "C", "C", "C", "C", "C", "C", "C", "C", "C", "C", "C", "C", "C", "C", "C", "C", "C", "C", "C", "C", "C", "C", "C", "C", "C", "C", "C", "C", "C", "C", "C", "C", "C", "C", "C", "C", "C", "C", "C", "C", "C", "C", "C", "C", "C", "C", "C", "C", "C", "C", "C", "C", "C", "C", "C", "C", "C", "C", "C", "C", "C", "C", "C", "C", "C", "C", "C", "C", "C", "C", "C", "C", "C", "C", "C", "C", "C", "C", "C", "C", "C", "C", "C", "Pt", "Pt", "Pt", "Pt", "Pt", "Pt", "Pt", "Pt", "Pt", "Pt", "Pt", "Pt", "Pt", "Pt", "Pt", "Pt", "Pt", "Pt", "Pt", "Pt", "Pt", "Pt", "Pt", "Pt", "Pt", "Pt", "Pt", "Pt", "Pt", "Pt", "Pt"], "cartesian_positions_angstrom": [[2.785, 8.38, -13.59], [2.626, 0.365, -13.638], [2.818, 5.702, -13.538], [5.092, 4.35, -13.56], [5.019, 1.676, -13.6], [2.582, 3.063, -13.52], [0.345, 6.999, -13.467], [5.169, 9.672, -13.402], [1.558, 1.702, -11.463], [2.04, 9.783, -11.392], [2.187, 7.04, -11.342], [1.424, 4.448, -11.337], [4.383, 0.372, -11.04], [4.645, 7.678, -10.959], [3.928, 3.827, -10.912], [1.225, 5.373, -9.458], [1.287, 1.919, -9.449], [2.489, 6.171, -9.454], [4.977, 6.223, -9.442], [3.764, 5.323, -9.421], [2.526, 9.678, -9.395], [1.234, 8.976, -9.379], [2.605, 2.644, -9.39], [3.838, 1.746, -9.384], [4.991, 9.809, -9.376], [5.011, 2.681, -9.374], [3.821, 8.874, -9.366], [1.272, 0.899, -8.234], [2.528, 0.008, -8.224], [2.511, 7.113, -8.213], [1.24, 7.974, -8.213], [1.248, 4.444, -8.209], [2.537, 3.586, -8.188], [5.02, 7.1, -8.175], [0.007, 0.022, -8.168], [3.779, 7.979, -8.162], [5.025, 3.583, -8.166], [3.79, 0.868, -8.162], [3.777, 4.463, -8.154], [1.264, 1.795, -6.946], [1.258, 8.9, -6.937], [1.257, 5.342, -6.935], [2.514, 9.791, -6.933], [3.773, 8.901, -6.923], [2.511, 6.234, -6.927], [3.773, 5.352, -6.912], [0.006, 9.79, -6.916], [2.519, 2.68, -6.922], [3.777, 1.792, -6.922], [0.002, 2.679, -6.912], [0.0, 6.228, -6.915], [1.256, 8.013, -5.672], [2.516, 0.01, -5.673], [1.261, 0.9, -5.678], [1.261, 4.46, -5.668], [2.512, 7.129, -5.669], [0.002, 3.573, -5.658], [0.002, 0.009, -5.666], [5.034, 7.127, -5.664], [2.514, 3.57, -5.664], [3.773, 8.016, -5.664], [3.773, 4.457, -5.662], [3.776, 0.899, -5.669], [2.513, 9.796, -4.413], [2.516, 6.235, -4.409], [2.517, 2.674, -4.41], [5.034, 6.235, -4.407], [0.0, 2.674, -4.409], [0.001, 9.794, -4.41], [1.259, 8.901, -4.409], [1.258, 5.345, -4.404], [3.774, 5.343, -4.403], [3.776, 1.782, -4.403], [1.26, 1.784, -4.408], [3.773, 8.904, -4.405], [0.0, 7.121, -3.147], [3.777, 4.451, -3.147], [0.0, 0.0, -3.147], [3.777, 8.011, -3.147], [0.0, 3.561, -3.147], [3.777, 0.89, -3.147], [2.518, 7.121, -3.147], [1.259, 4.451, -3.147], [2.518, 0.0, -3.147], [1.259, 8.011, -3.147], [2.518, 3.561, -3.147], [1.259, 0.89, -3.147], [1.259, 8.902, -1.888], [0.0, 6.231, -1.888], [1.259, 1.78, -1.888], [0.0, 9.792, -1.888], [1.259, 5.341, -1.888], [0.0, 2.67, -1.888], [3.777, 8.902, -1.888], [2.518, 6.231, -1.888], [3.777, 1.78, -1.888], [2.518, 9.792, -1.888], [3.777, 5.341, -1.888], [2.518, 2.67, -1.888], [2.518, 0.0, -0.629], [1.259, 8.011, -0.629], [2.518, 3.561, -0.629], [1.259, 0.89, -0.629], [2.518, 7.121, -0.629], [1.259, 4.451, -0.629], [0.0, 0.0, -0.629], [3.777, 8.011, -0.629], [0.0, 3.561, -0.629], [3.777, 0.89, -0.629], [0.0, 7.121, -0.629], [3.777, 4.451, -0.629], [3.777, 1.78, 0.629], [2.518, 9.792, 0.629], [3.777, 5.341, 0.629], [2.518, 2.67, 0.629], [3.777, 8.902, 0.629], [2.518, 6.231, 0.629], [1.259, 1.78, 0.629], [0.0, 9.792, 0.629], [1.259, 5.341, 0.629], [0.0, 2.67, 0.629], [1.259, 8.902, 0.629], [0.0, 6.231, 0.629], [0.0, 3.561, 1.888], [3.777, 0.89, 1.888], [0.0, 7.121, 1.888], [3.777, 4.451, 1.888], [0.0, 0.0, 1.888], [3.777, 8.011, 1.888], [2.518, 3.561, 1.888], [1.259, 0.89, 1.888], [2.518, 7.121, 1.888], [1.259, 4.451, 1.888], [2.518, 0.0, 1.888], [1.259, 8.011, 1.888], [1.259, 5.341, 3.147], [0.0, 2.67, 3.147], [1.259, 8.902, 3.147], [0.0, 6.231, 3.147], [1.259, 1.78, 3.147], [0.0, 9.792, 3.147], [3.777, 5.341, 3.147], [2.518, 2.67, 3.147], [3.777, 8.902, 3.147], [2.518, 6.231, 3.147], [3.777, 1.78, 3.147], [2.518, 9.792, 3.147], [0.01, 7.129, 4.397], [5.033, 0.004, 4.4], [3.782, 8.011, 4.394], [1.253, 0.885, 4.399], [1.268, 8.009, 4.4], [2.511, -0.001, 4.402], [1.262, 4.45, 4.403], [5.025, 3.56, 4.404], [2.533, 7.122, 4.41], [3.762, 0.885, 4.413], [2.509, 3.56, 4.424], [3.776, 4.448, 4.421], [-0.006, 9.781, 5.639], [1.269, 8.905, 5.648], [3.801, 8.906, 5.646], [1.279, 5.37, 5.65], [0.049, 6.248, 5.656], [1.215, 1.757, 5.667], [2.496, 9.778, 5.65], [5.018, 2.63, 5.652], [3.821, 5.365, 5.709], [2.479, 2.64, 5.713], [2.566, 6.232, 5.698], [3.732, 1.77, 5.709], [0.051, 3.531, 6.85], [2.5, 3.664, 6.869], [1.217, 4.479, 6.858], [3.804, 4.344, 6.868], [4.923, 10.65, 6.889], [3.91, 8.007, 6.882], [1.38, 8.032, 6.898], [0.133, 7.141, 6.911], [2.632, 7.2, 6.912], [2.382, 10.67, 6.908], [3.67, 0.795, 6.921], [1.135, 0.865, 6.924], [4.436, 9.306, 8.477], [0.417, 5.74, 8.488], [0.77, 2.302, 8.511], [1.918, 9.354, 8.541], [3.142, 3.915, 8.866], [2.835, 6.597, 8.875], [3.458, 1.278, 8.915], [-0.117, 4.016, 10.94], [4.706, 6.704, 10.94], [2.3, 10.65, 10.983], [2.149, 8.016, 11.024], [4.794, 9.369, 11.076], [2.362, 2.644, 11.093], [4.956, 1.334, 11.118], [2.276, 5.313, 11.128], [1.381, 9.347, 13.329], [3.853, 8.003, 13.306], [1.43, 1.328, 13.384], [3.899, -0.003, 13.358], [1.408, 3.984, 13.386], [3.966, 2.668, 13.362], [1.316, 6.661, 13.31], [3.899, 5.329, 13.328], [0.413, -0.041, 15.63], [2.899, 9.314, 15.613], [0.524, 2.643, 15.67], [2.994, 1.304, 15.64], [0.471, 5.325, 15.606], [3.012, 3.985, 15.653], [0.352, 7.988, 15.581], [2.896, 6.65, 15.597]]}}, {"contact_face": "(110)", "contact_strains_percent": [4.3, 4.3], "area_angstrom2": 35.9, "formula": "C104Pt32", "electron_barrier_eV": 4.22, "hole_barrier_eV": 1.08, "interface_energy_J_per_m2": 4.04, "k_mesh": [6, 4, 1], "largest_force_eV_per_angstrom": 0.321, "relaxation_settled": true, "thickest_mixed_layer_angstrom": 0.0, "contact_atoms": 32, "contact_atoms_over_3.6_angstrom_from_the_semiconductors": 18, "structure_from_the_learned_potential": {"lattice_angstrom": [[5.035, 0.0, 0.0], [0.0, 7.121, 0.0], [1.919, 0.374, 31.297]], "species": ["Pt", "Pt", "Pt", "Pt", "Pt", "Pt", "Pt", "Pt", "Pt", "Pt", "C", "C", "C", "C", "C", "C", "C", "C", "C", "C", "C", "C", "C", "C", "C", "C", "C", "C", "C", "C", "C", "C", "C", "C", "C", "C", "C", "C", "C", "C", "C", "C", "C", "C", "C", "C", "C", "C", "C", "C", "C", "C", "C", "C", "C", "C", "C", "C", "C", "C", "C", "C", "C", "C", "C", "C", "C", "C", "C", "C", "C", "C", "C", "C", "C", "C", "C", "C", "C", "C", "C", "C", "C", "C", "C", "C", "C", "C", "C", "C", "C", "C", "C", "C", "C", "C", "C", "C", "C", "C", "C", "C", "C", "C", "C", "C", "C", "C", "C", "C", "C", "C", "C", "C", "Pt", "Pt", "Pt", "Pt", "Pt", "Pt", "Pt", "Pt", "Pt", "Pt", "Pt", "Pt", "Pt", "Pt", "Pt", "Pt", "Pt", "Pt", "Pt", "Pt", "Pt", "Pt"], "cartesian_positions_angstrom": [[0.804, 3.942, -11.766], [2.798, 1.183, -11.652], [4.494, 6.25, -11.567], [1.986, 5.857, -10.344], [0.657, 1.882, -10.242], [3.233, 3.338, -10.217], [4.266, 5.367, -9.02], [3.63, 0.943, -8.974], [1.238, 3.814, -8.359], [1.184, 0.232, -8.295], [3.766, 1.885, -7.077], [3.797, 5.456, -6.987], [0.062, 2.657, -6.933], [2.448, 2.642, -6.933], [2.472, 6.195, -6.889], [1.248, 1.736, -6.868], [1.272, 5.286, -6.857], [0.063, 6.194, -6.852], [3.764, 4.434, -5.727], [3.774, 0.899, -5.73], [5.035, 3.562, -5.679], [2.508, 3.549, -5.68], [2.514, 0.006, -5.673], [0.007, 0.028, -5.664], [1.265, 4.421, -5.617], [1.265, 0.879, -5.619], [3.781, 5.342, -4.423], [3.776, 1.781, -4.427], [5.032, 2.671, -4.401], [2.52, 2.664, -4.398], [2.52, 6.228, -4.399], [5.033, 6.236, -4.4], [1.255, 5.337, -4.386], [1.256, 1.78, -4.387], [0.0, 0.0, -3.147], [3.777, 4.451, -3.147], [0.0, 3.561, -3.147], [3.777, 0.89, -3.147], [2.518, 0.0, -3.147], [1.259, 4.451, -3.147], [2.518, 3.561, -3.147], [1.259, 0.89, -3.147], [1.259, 1.78, -1.888], [0.0, 6.231, -1.888], [1.259, 5.341, -1.888], [0.0, 2.67, -1.888], [3.777, 1.78, -1.888], [2.518, 6.231, -1.888], [3.777, 5.341, -1.888], [2.518, 2.67, -1.888], [2.518, 3.561, -0.629], [1.259, 0.89, -0.629], [2.518, 0.0, -0.629], [1.259, 4.451, -0.629], [0.0, 3.561, -0.629], [3.777, 0.89, -0.629], [0.0, 0.0, -0.629], [3.777, 4.451, -0.629], [3.777, 5.341, 0.629], [2.518, 2.67, 0.629], [3.777, 1.78, 0.629], [2.518, 6.231, 0.629], [1.259, 5.341, 0.629], [0.0, 2.67, 0.629], [1.259, 1.78, 0.629], [0.0, 6.231, 0.629], [0.0, 0.0, 1.888], [3.777, 4.451, 1.888], [0.0, 3.561, 1.888], [3.777, 0.89, 1.888], [2.518, 0.0, 1.888], [1.259, 4.451, 1.888], [2.518, 3.561, 1.888], [1.259, 0.89, 1.888], [1.259, 1.78, 3.147], [0.0, 6.231, 3.147], [1.259, 5.341, 3.147], [0.0, 2.67, 3.147], [3.777, 1.78, 3.147], [2.518, 6.231, 3.147], [3.777, 5.341, 3.147], [2.518, 2.67, 3.147], [1.262, 4.449, 4.408], [-0.003, -0.001, 4.395], [1.259, 0.886, 4.402], [-0.001, 3.558, 4.395], [3.769, 0.884, 4.411], [2.514, 3.56, 4.414], [2.514, 0.002, 4.417], [3.766, 4.445, 4.402], [5.03, 6.23, 5.648], [-0.005, 2.665, 5.647], [1.262, 1.785, 5.654], [3.761, 5.346, 5.659], [1.264, 5.341, 5.671], [3.761, 1.784, 5.666], [2.512, 6.233, 5.689], [2.507, 2.674, 5.681], [-0.002, 0.01, 6.875], [5.032, 3.585, 6.872], [1.25, 0.874, 6.925], [3.785, 4.448, 6.938], [3.776, 0.878, 6.937], [1.251, 4.444, 6.941], [2.516, 3.566, 6.992], [2.512, 7.107, 6.994], [1.195, 1.822, 8.111], [5.022, 2.724, 8.111], [0.014, 6.264, 8.117], [3.823, 1.81, 8.155], [3.846, 5.363, 8.187], [1.199, 5.348, 8.186], [2.499, 2.545, 8.248], [2.527, 6.112, 8.334], [0.077, 0.65, 9.547], [0.021, 4.195, 9.617], [2.663, 7.062, 10.222], [2.03, 2.639, 10.28], [3.062, 4.671, 11.475], [0.605, 6.134, 11.505], [4.316, 2.152, 11.596], [1.805, 1.768, 12.822], [3.494, 6.827, 12.905], [0.448, 4.069, 13.024], [4.49, 1.828, 14.291], [1.093, 6.521, 14.232], [2.895, 4.236, 14.222], [2.006, 1.794, 15.587], [3.672, 6.573, 15.606], [0.332, 4.191, 15.671], [4.536, 1.792, 16.947], [1.169, 6.571, 16.966], [2.838, 4.173, 16.886], [2.082, 1.857, 18.324], [3.724, 6.548, 18.261], [0.274, 4.137, 18.335]]}, "structure_relaxed_in_r2scan": {"lattice_angstrom": [[5.035, 0.0, 0.0], [0.0, 7.121, 0.0], [1.962, 0.288, 31.306]], "species": ["Pt", "Pt", "Pt", "Pt", "Pt", "Pt", "Pt", "Pt", "Pt", "Pt", "C", "C", "C", "C", "C", "C", "C", "C", "C", "C", "C", "C", "C", "C", "C", "C", "C", "C", "C", "C", "C", "C", "C", "C", "C", "C", "C", "C", "C", "C", "C", "C", "C", "C", "C", "C", "C", "C", "C", "C", "C", "C", "C", "C", "C", "C", "C", "C", "C", "C", "C", "C", "C", "C", "C", "C", "C", "C", "C", "C", "C", "C", "C", "C", "C", "C", "C", "C", "C", "C", "C", "C", "C", "C", "C", "C", "C", "C", "C", "C", "C", "C", "C", "C", "C", "C", "C", "C", "C", "C", "C", "C", "C", "C", "C", "C", "C", "C", "C", "C", "C", "C", "C", "C", "Pt", "Pt", "Pt", "Pt", "Pt", "Pt", "Pt", "Pt", "Pt", "Pt", "Pt", "Pt", "Pt", "Pt", "Pt", "Pt", "Pt", "Pt", "Pt", "Pt", "Pt", "Pt"], "cartesian_positions_angstrom": [[1.032, 3.868, -11.816], [2.824, 1.092, -11.572], [4.55, 6.163, -11.607], [1.999, 5.859, -10.388], [0.535, 1.801, -10.375], [3.214, 3.303, -10.209], [4.224, 5.359, -9.013], [3.636, 0.973, -8.892], [1.223, 3.807, -8.378], [1.198, 0.25, -8.33], [3.77, 1.899, -7.036], [3.788, 5.478, -6.98], [0.061, 2.666, -6.914], [2.451, 2.652, -6.918], [2.461, 6.216, -6.892], [1.248, 1.739, -6.848], [1.264, 5.287, -6.836], [0.058, 6.208, -6.843], [3.774, 4.455, -5.73], [3.771, 0.905, -5.717], [5.038, 3.572, -5.673], [2.517, 3.559, -5.677], [2.505, 0.014, -5.671], [0.005, 0.025, -5.654], [1.267, 4.424, -5.621], [1.256, 0.885, -5.613], [3.771, 5.344, -4.424], [3.778, 1.784, -4.425], [5.025, 2.674, -4.409], [2.528, 2.667, -4.407], [2.523, 6.235, -4.41], [5.024, 6.23, -4.404], [1.258, 5.344, -4.395], [1.257, 1.791, -4.389], [0.0, 0.0, -3.147], [3.777, 4.451, -3.147], [0.0, 3.561, -3.147], [3.777, 0.89, -3.147], [2.518, 0.0, -3.147], [1.259, 4.451, -3.147], [2.518, 3.561, -3.147], [1.259, 0.89, -3.147], [1.259, 1.78, -1.888], [0.0, 6.231, -1.888], [1.259, 5.341, -1.888], [0.0, 2.67, -1.888], [3.777, 1.78, -1.888], [2.518, 6.231, -1.888], [3.777, 5.341, -1.888], [2.518, 2.67, -1.888], [2.518, 3.561, -0.629], [1.259, 0.89, -0.629], [2.518, 0.0, -0.629], [1.259, 4.451, -0.629], [0.0, 3.561, -0.629], [3.777, 0.89, -0.629], [0.0, 0.0, -0.629], [3.777, 4.451, -0.629], [3.777, 5.341, 0.629], [2.518, 2.67, 0.629], [3.777, 1.78, 0.629], [2.518, 6.231, 0.629], [1.259, 5.341, 0.629], [0.0, 2.67, 0.629], [1.259, 1.78, 0.629], [0.0, 6.231, 0.629], [0.0, 0.0, 1.888], [3.777, 4.451, 1.888], [0.0, 3.561, 1.888], [3.777, 0.89, 1.888], [2.518, 0.0, 1.888], [1.259, 4.451, 1.888], [2.518, 3.561, 1.888], [1.259, 0.89, 1.888], [1.259, 1.78, 3.147], [0.0, 6.231, 3.147], [1.259, 5.341, 3.147], [0.0, 2.67, 3.147], [3.777, 1.78, 3.147], [2.518, 6.231, 3.147], [3.777, 5.341, 3.147], [2.518, 2.67, 3.147], [1.268, 4.452, 4.407], [0.008, -0.003, 4.399], [1.271, 0.89, 4.405], [0.009, 3.564, 4.396], [3.783, 0.89, 4.404], [2.525, 3.568, 4.413], [2.527, -0.002, 4.415], [3.784, 4.45, 4.408], [5.04, 6.224, 5.65], [0.01, 2.669, 5.644], [1.279, 1.782, 5.663], [3.776, 5.338, 5.669], [1.274, 5.343, 5.665], [3.781, 1.777, 5.666], [2.527, 6.226, 5.686], [2.533, 2.671, 5.682], [0.001, 0.008, 6.874], [5.037, 3.584, 6.873], [1.253, 0.867, 6.914], [3.786, 4.445, 6.941], [3.786, 0.879, 6.931], [1.254, 4.45, 6.933], [2.517, 3.563, 6.986], [2.52, 7.103, 6.978], [1.2, 1.81, 8.099], [5.029, 2.731, 8.094], [0.009, 6.273, 8.108], [3.833, 1.803, 8.149], [3.842, 5.36, 8.178], [1.199, 5.351, 8.178], [2.505, 2.541, 8.238], [2.526, 6.117, 8.301], [0.061, 0.645, 9.586], [0.035, 4.209, 9.639], [2.658, 7.044, 10.153], [2.068, 2.656, 10.272], [3.076, 4.712, 11.468], [0.724, 6.216, 11.633], [4.293, 2.156, 11.646], [1.74, 1.854, 12.868], [3.468, 6.923, 12.83], [0.22, 4.15, 13.074], [4.458, 1.803, 14.354], [1.069, 6.526, 14.283], [2.735, 4.185, 14.161], [2.002, 1.766, 15.606], [3.646, 6.496, 15.536], [0.331, 4.165, 15.719], [4.594, 1.821, 17.029], [1.202, 6.552, 16.96], [2.87, 4.153, 16.846], [2.139, 1.785, 18.281], [3.785, 6.509, 18.211], [0.476, 4.127, 18.404]]}}], "run_times": ["structure search with the learned potential PET-MAD, 4 runs (136 to 214 atoms): 707 to 1,379 s each on 16 vCPUs (AMD EPYC).", "r²SCAN relaxation in our DFT code, 4 runs (136 to 214 atoms): 187 to 837 s each on 16 vCPUs (AMD EPYC).", "r²SCAN single point in our DFT code (182 atoms): 534 s on 16 vCPUs (Intel Xeon).", "r²SCAN single point in our DFT code, 3 runs (136 to 214 atoms): 112 to 290 s each on 16 vCPUs (AMD EPYC)."]}